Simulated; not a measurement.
{"step": "N2O* → NO* + N*", "covered_by": "CO*, 12 in the cell, or 10.7 a nm²", "face": "Mo(110)", "about": "Part of a network of reactions for the thermal atomic layer deposition of Mo on itself. The slab was cut from the crystal at rev-vdW-DF2's lattice (a = 3.149 Å), and is 6.7 Å thick, with its lowest 50% of atoms held. In rev-vdW-DF2's tests of this slab with Cl, CO and an adatom, a finer k-mesh than the energies' moved an energy of adsorption by up to 0.03 eV (1.5%), a wider cell (where the site was the same) by 0.02 eV (0.8%), and more held layers by 0.02 eV (0.9%), where the percentages are of those energies' mean size. ", "method": "Plane-wave PAW DFT in our DFT code. rev-vdW-DF2 made the structures and vibrations, from starts that learned potentials proposed, and r²SCAN+rVV10, optB88-vdW and RPBE are single points on those structures. optB88-vdW is close kin to rev-vdW-DF2, so their agreement shows little. RPBE has no dispersion, so it binds large fragments too weakly, to the slab and to each other. A star marks what is adsorbed. Energies are electronic, with no zero-point energy unless they say so. PET-MAD ran with D3 dispersion. The slab is Mo64, with its lowest 32 atoms held, in a cell of 1.12 nm² by 22.5 Å, with a dipole correction. Its k-mesh is 2×2 shifted for structures and 3×3 for energies, which are extrapolated from a Gaussian smearing of 0.2 eV. Each energy had a search for lower electronic states. rev-vdW-DF2's also tested for a magnet, and the other methods have spin only where it found one. In a bond or a structure the slab's atoms are marked (s) and the layer's (l), and z is from the slab's highest atom under the layer alone. Atoms count as bonded within 1.22 times the sum of their covalent radii plus 0.1 Å, and hollows of different stacking aren't told apart. Wavenumbers are with the slab held still, so by the reduced mass the stretch of a bond to one of its atoms is too low, by up to about half where that atom is much the lighter. The layer is held still too, so the stretch of a heavy atom's bond to one of its light atoms can be several times too low. The layer's copies are spectators, and whatever the equation names is added to them. Every structure has that same count, which stay whole on the slab but are arranged anew, and its energy is taken against the layer alone, as its own search arranged it, which needn't be the lowest way. What is added can squeeze the spectators into the rest of a small cell, which can cost more than on a wide face at this coverage. Only a metal atom that is added, bare or in a complex, may bond to spectators, and not if one of its ligands is their like. Any other bond to one counts as another species, and so as another step. Whether such a layer would form, or last at a process's temperature, isn't tested here. Each reactant and product is at its lowest found, in a cell of its own with the whole layer. But N2O* was sought by landing the free molecule, so a lower form may lie behind a barrier. A path may pass through such a form, and the values still count from the given one.", "the_layer_alone_in_rev-vdW-DF2": {"copies_by_their_bonds": {"C to 1 Mo": 8, "C to 3 Mo": 4}}, "search": "The learned potential PET-MAD began 18 scans and 40 guesses with the bonds half made, tried tops in 96 further arrangements of the spectators, and refined the lowest. DFT tried 3 of its lowest paths, and a lower one may exist. Moves between sites, of the spectators too, are taken to be faster than the step.", "known_errors": ["Against 15 barriers of small molecules on Ru, Rh, Ir and NiAl, derived from measurements (three are those of functionals that match molecular beams, one of them RPBE), the mean absolute error was 0.41 eV (46% of the mean size) in rev-vdW-DF2, 0.50 (55%) in r²SCAN+rVV10, 0.35 (39%) in optB88-vdW and 0.16 (18%) in RPBE. On average rev-vdW-DF2 put the 7 from the gas 0.56 eV (77%) too low, the 5 splittings on the surface 0.29 eV (31%) too low and the 3 recombinations 0.28 eV (22%) too high. In rev-vdW-DF2, 29 differences between them of over 0.2 eV (0.87 on average) were 58% off, and 86% had the right sign. So rev-vdW-DF2 missed our pass mark (0.2 eV and 25%, with differences under 50% off and 85% right in sign). RPBE met it. Trends between faces are barely tested. No measured case had a halogen, a precursor or a large ligand, or was on Mo or a silicide.", "That check is of clean faces. Among spectators only two values were checked, water's binding among O on Ru and CO's barrier to burning among O on Rh (with 0.44 of a layer, against the measured 0.5), and the mean absolute error was 0.18 eV (20% of the mean size) in rev-vdW-DF2, 0.33 (37%) in r²SCAN+rVV10, 0.18 (21%) in optB88-vdW and 0.27 (30%) in RPBE. These are too few for a pass.", "A lower arrangement may exist. A fragment that is no step's reactant has seldom had such a start.", "Of 161 random states and tops on covered faces, a search twice as long from another seed found one lower by over 0.1 eV for 29 (18%), by 1.12 eV at most, and only a higher one for 25. It found one for 1 of the 2 that had none.", "In 14 random cases with no spin in the narrower cells, VASP's r²SCAN+rVV10 gave the saddles' heights over their two ends within 0.008 eV of this program's on average (1.0% of their mean size), and 0.04 eV at worst."], "outcome": "The top is a saddle that was converged on DFT's forces, with a negative curvature along its mode. DFT relaxations from its two sides gave the structures before and after it. Those could stop at 0.05 eV/Å, so either may be a shelf and no true minimum.", "top_above_the_reactants_eV": {"covered": {"rev-vdW-DF2": 0.6, "r²SCAN+rVV10": 0.78, "optB88-vdW": 0.51, "RPBE": 0.17, "range": "0.61 eV, 118% of their mean size (0.27 eV without RPBE)"}}, "top_above_the_free_molecule_eV": {"covered": {"rev-vdW-DF2": -0.73, "r²SCAN+rVV10": -0.86, "optB88-vdW": -0.68, "RPBE": 0.65, "range": "1.51 eV, 207% of their mean size (0.18 eV without RPBE)", "signs": "differ, but only by RPBE's"}}, "top_above_the_products_eV": {"covered": {"rev-vdW-DF2": 2.02, "r²SCAN+rVV10": 2.42, "optB88-vdW": 1.93, "RPBE": 1.49, "range": "0.93 eV, 47% of their mean size (0.49 eV without RPBE)"}}, "reaction_energy_eV": {"covered": {"rev-vdW-DF2": -1.42, "r²SCAN+rVV10": -1.64, "optB88-vdW": -1.43, "RPBE": -1.32, "range": "0.32 eV, 22% of their mean size (0.22 eV without RPBE)", "signs": "agree"}}, "rates": {"about": "By transition-state theory, at kT/h over the highest in free energy of the top and the two sides, with no tunnelling, diffusion or count of equivalent paths. Where two fragments meet, a constant is per site, and is to be multiplied by both coverages. The adsorbate's atoms vibrate harmonically on a rigid slab, with imaginary modes and those under 50 cm⁻¹ raised to that, which understates the entropy of what is loosely bound. They leave out the layer's own vibrations and the entropy of its arrangements.", "°C": [200, 300, 400], "forward": {"rev-vdW-DF2_zero_point_change_to_the_top_eV": -0.02, "rev-vdW-DF2_prefactor_over_the_top_at_300_°C_per_s": "1.7e+13", "log10_rate_constant_per_s": {"rev-vdW-DF2": [7.0, 8.2, 9.0], "r²SCAN+rVV10": [5.1, 6.6, 7.6], "optB88-vdW": [8.0, 9.0, 9.7], "RPBE": [11.6, 12.0, 12.2], "range": [6.5, 5.4, 4.6], "range_without_RPBE": [2.9, 2.4, 2.1]}}, "backward": {"rev-vdW-DF2_zero_point_change_to_the_top_eV": 0.0, "rev-vdW-DF2_prefactor_over_the_top_at_300_°C_per_s": "1.8e+13", "log10_rate_constant_per_s": {"rev-vdW-DF2": [-8.3, -4.5, -1.9], "r²SCAN+rVV10": [-12.6, -8.1, -4.9], "optB88-vdW": [-7.4, -3.7, -1.2], "RPBE": [-2.7, 0.2, 2.1], "range": [9.9, 8.3, 7.0], "range_without_RPBE": [5.2, 4.4, 3.7]}}, "from_the_gas": {"about": "Of an ideal gas that is trapped at every collision, and then either leaves or takes this step, on 15 sites a nm². It assumes a free way to where the path begins, which may be a ready hole in the layer, so the real chance may be orders of magnitude lower.", "collisions_per_site_and_s_at_10_Pa": [12000.0, 11000.0, 10000.0], "log10_chance_per_collision_if_the_way_in_is_free": {"rev-vdW-DF2": [0.0, 0.0, 0.0], "r²SCAN+rVV10": [0.0, 0.0, 0.0], "optB88-vdW": [0.0, 0.0, 0.0], "RPBE": [-10.8, -9.6, -8.7], "range": [10.8, 9.6, 8.7], "range_without_RPBE": [0.0, 0.0, 0.0]}}}, "in_rev-vdW-DF2": {"apart": {"N2O*": "N to 3 Mo; N to 1 Mo; O to 2 Mo", "N*": "N to 3 Mo", "NO*": "N to 3 Mo; O to 2 Mo"}, "along_the_path": {"before": {"eV_against_the_top_on_the_structures_mesh": -0.01, "parting_N1–N2_Å": 1.44, "bonded": "N to 3 Mo; N to 1 Mo"}, "top": {"eV_against_the_top_on_the_structures_mesh": 0.0, "parting_N1–N2_Å": 1.55, "bonded": "N to 3 Mo; N to 1 Mo"}, "after": {"eV_against_the_top_on_the_structures_mesh": -0.97, "parting_N1–N2_Å": 2.92, "bonded": "N to 3 Mo; N to 2 Mo"}}, "at_the_top": {"bonds_to_the_slab_Å": {"N1–Mo(s)": [1.99, 2.03, 2.25], "N2–Mo(s)": [2.03]}, "own_bonds_Å": {"N1–N2": 1.55, "N2–O3": 1.19}, "bader_charge_e": -1.1, "bader_charges_e": {"N1": -0.88, "N2": 0.11, "O3": -0.33}, "work_function_eV": {"the_layer_alone": 6.63, "with_it": 6.66}, "wavenumbers_cm-1": "142i 131 252 325 342 384 483 676 1567", "to_the_nearest_spectators_Å": ["N2–C(l) 2.86", "N2–C(l) 2.86", "N1–C(l) 2.89"], "structure_Å": "N1 0.00 0.00 1.22; N2 1.31 0.40 1.94; O3 1.38 0.39 3.13; Mo(s) -1.17 1.05 -0.06; Mo(s) -0.16 -1.54 -0.04; Mo(s) 1.64 0.96 0.02; C(l) 1.83 3.20 1.67; C(l) 2.69 -2.11 1.95; C(l) -2.44 -1.36 1.93"}}, "notes": ["The clean face's top is no saddle.", "In RPBE the reactant lies above the free molecule at this structure, so barriers and rates from that state mean little there."], "doubts": ["The barrier to getting through the layer from the gas has no estimate here, and may be what limits this step.", "Some of these results are doubtful; see the notes after them."], "notes_on_the_results": {"doubts": ["In rev-vdW-DF2 2 of 6 starts of N2O* didn't stay as they were. The lowest of those became N2* + O*, 2.09 eV below the given state, which may be short-lived."]}, "run_times": ["a search for a fragment's layers with the learned potential PET-MAD (104 atoms): 2,762 s on 16 vCPUs (AMD EPYC).", "anneals by molecular dynamics, and relaxations with a learned potential, and not DFT (88 atoms): 91 s on one shared H100.", "relaxations with a learned potential, and not DFT (88 atoms): 1 s on one shared H100.", "rev-vdW-DF2 relaxation of a slab in our DFT code, 4 runs (88 atoms): 81 to 189 s each on 16 vCPUs (AMD EPYC).", "rev-vdW-DF2 single point on a slab in our DFT code, with a search for lower electronic states, 3 runs (88 to 91 atoms): 35 to 346 s each on 16 vCPUs (AMD EPYC, Intel Xeon).", "a search for a fragment's poses with the learned potential PET-MAD (67 atoms): 565 s on 16 vCPUs (AMD EPYC).", "a search for a step's saddles with the learned potential PET-MAD, 2 runs (67 to 91 atoms): 975 to 1,146 s each on 16 vCPUs (AMD EPYC).", "a search for a fragment's poses among spectators with the learned potential PET-MAD (91 atoms): 554 s on 16 vCPUs (AMD EPYC).", "rev-vdW-DF2 search for a saddle and its ends in our DFT code, with the learned potential PET-MAD choosing the steps (91 atoms): 2,066 s on 16 vCPUs (AMD EPYC).", "r²SCAN+rVV10 single point on a slab in our DFT code, with a search for lower electronic states, 2 runs (88 to 91 atoms): 129 to 174 s each on 16 vCPUs (AMD EPYC).", "optB88-vdW single point on a slab in our DFT code, with a search for lower electronic states, 2 runs (88 to 91 atoms): 48 to 55 s each on 16 vCPUs (AMD EPYC).", "RPBE single point on a slab in our DFT code, with a search for lower electronic states, 2 runs (88 to 91 atoms): 42 to 58 s each on 16 vCPUs (AMD EPYC, Intel Xeon).", "rev-vdW-DF2 force constants of an adsorbate by finite differences in our DFT code (91 atoms): 413 s on 16 vCPUs (Intel Xeon)."]}